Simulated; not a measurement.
{"formula": "Gd3AlVS7", "space_group": "P6_3", "property": "relaxed structure and formation energy", "method": {"name": "r²SCAN", "program": "dft", "known_error": "On compounds other than oxides and halides in our tests, it missed measured formation enthalpies by 0.06 eV per atom and volumes by 1.6% on average. Its competing phases and elements may have used any of our builds. Put on one zero, their energies agreed within 0.13 meV per atom in nine of ten, but about one magnetic run in fifty ended in another state."}, "notes": ["A learned potential took the relaxation's first steps, and DFT finished it. No distortion of lower symmetry was looked for, except any that an order of spins or orbitals brings, so the crystal may be unstable against one.", "The hull is built from a list of measured and predicted phases of these elements, in the same method. Most of those were relaxed by a learned potential and then loosely by DFT, which in a few left the potential's cell as it was.", "In our tests the cohesive energies of 22 transition metals missed by 0.4 eV per atom on average, and a compound carries its elements' errors in proportion.", "A label such as S1 counts that element's sites, in the structure's order.", "Our list of phases has no other structure of this formula, so none was compared.", "r²SCAN can choose the wrong magnetic order, or give one to a crystal that really has none."], "caution": "Some of these results are doubtful; see the notes after them.", "structure": {"cell": {"a": 9.707, "c": 6.17}, "sites": [["Gd", "6c", 0.1535, 0.3782, 0], ["Al", "2b", "1/3", "2/3", 0.4246], ["V", "2a", 0, 0, 0.3363], ["S", "2b", "1/3", "2/3", 0.786], ["S", "6c", 0.1006, 0.2347, 0.5891], ["S", "6c", 0.0925, 0.5707, 0.273]], "relaxed_in": "r²SCAN", "before_relaxation": {"source": "a calculated one from the Materials Project", "space_group": "P6_3", "cell": {"a": 9.773, "c": 6.046}, "sites": [["Gd", "6c", 0.1456, 0.3765, 0], ["Al", "2b", "1/3", "2/3", 0.4255], ["V", "2a", 0, 0, 0.3242], ["S", "2b", "1/3", "2/3", 0.7916], ["S", "6c", 0.0922, 0.2287, 0.5777], ["S", "6c", 0.0924, 0.5762, 0.2721]]}}, "values": {"formation_energy_eV_per_atom": -1.991, "energy_above_hull_meV_per_atom": 0, "cohesive_energy_eV_per_atom": 5.41, "band_gap_eV": 1.29, "gap_is_direct": true, "least_direct_gap_eV": 1.29, "density_g_per_cm3": 5.11, "volume_Å3_per_atom": 20.98, "magnetic_order": "antiferromagnetic", "kind_of_order_is_decided_in_this_method": false, "net_moment_μB_per_formula_unit": 0.0, "dimensions_of_bonding": 3, "is_polar": true, "nearest_neighbours_Å": {"Al–S": 2.23, "V–S": 2.5, "Gd–S": 2.78}, "neighbours": {"Gd": "7 S at 2.78 to 3.02 Å and 1 V at 3.35 Å [2 more S at 3.83 to 3.92 Å]", "Al": "4 S (1 at 2.23 and 3 at 2.24 Å) [AlS₄ tetrahedron, angles 104 to 115°]", "V": "6 S (3 at 2.50 and 3 at 2.52 Å), 2 V at 3.09 Å and 3 Gd at 3.35 Å [VS₆ octahedron, angles 86 to 94°]", "S1": "1 Al at 2.23 Å and 3 Gd at 2.78 Å", "S2": "2 V at 2.50 and 2.52 Å (76° apart) and 3 Gd (1 at 2.80, 1 at 2.81 and 1 at 2.90 Å)", "S3": "1 Al at 2.24 Å and 3 Gd (1 at 2.79, 1 at 2.87 and 1 at 3.02 Å)"}, "shortest_distances_of_other_pairs_Å": {"Gd–Al": 3.59}, "lowest_mixture_of_other_formulas": [{"formula": "Gd3AlS6", "space_group": "Cmc2_1", "share_of_atoms": 0.833, "formation_energy_eV_per_atom": -2.103, "structure_is_by_analogy": true}, {"formula": "VS", "space_group": "P6_3/mmc", "share_of_atoms": 0.167, "formation_energy_eV_per_atom": -1.319, "structure_is_from": "the Materials Project"}], "energy_above_that_mixture_meV_per_atom": -18}, "notes_on_the_results": {"notes": ["Through its 7 S, Gd shares a face with 1 V, edges with 4 Gd, 1 Al and 1 V, and corners with 6 Gd, 2 Al and 1 V. Through its 4 S, Al shares edges with 3 Gd, and corners with 6 Gd. Through its 6 S, V shares faces with 3 Gd and 2 V, edges with 3 Gd, and corners with 3 Gd.", "The formation energy is relative to ferromagnetic hcp Gd, fcc Al, bcc V and orthorhombic S₈.", "The relaxed crystal is itself among the listed phases, one from the Materials Project, and the Materials Project or the COD lists a sample in its space group.", "The magnetic order is undecided, since the lowest states are too close to rank with confidence.", "The band gap is direct, at L. The valence bands are as high at a point near k = (0.32, 0.34, 0.5), to within 0.01 eV. Here k is in the reciprocal axes of the conventional cell.", "Without a U, the gap in r²SCAN of a compound with moments on an open d shell can be several times too narrow."]}, "run_times": {"relaxation_and_ground_state": ["The learned potential PET-OMat, first guess at the structure, which DFT may not use (24 atoms): 9 s on 4 vCPUs (Intel Xeon).", "r²SCAN single point (24 atoms, 36 k-points, spin-polarised): 62 s on 4 vCPUs (AMD EPYC).", "r²SCAN single point, 39 runs (spin-polarised): from 13 s (24 atoms, 45 k-points, light settings) to 2.3 min (48 atoms, 48 k-points) on 16 vCPUs (AMD EPYC), summing to 24 min.", "r²SCAN relaxation, 5 runs (spin-polarised): from 39 s (24 atoms, 45 k-points, 6 steps) to 79 s (24 atoms, 36 k-points, 5 steps) on 16 vCPUs (AMD EPYC), summing to 5.3 min.", "r²SCAN single point with band energies, 2 runs (24 atoms, 96 k-points, spin-polarised): 90 s (bands at 39 k-points) and 3.6 min (bands at 109 k-points) on 16 vCPUs (AMD EPYC).", "Together these used 9.4 vCPU-hours."]}}